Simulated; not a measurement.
{"formula": "CoCr2Se4", "space_group": "C2/m", "property": "surface energy and band edges", "of": {"face": "(2 0 -1)", "termination": "Se, with Cr at 0.32 Å beneath it as cut"}, "method": {"name": "r²SCAN on a slab, with HSE06 for the band edges that are marked so", "program": "dft", "known_error": "Magnets with a gap are untested, and on ten faces of other crystals ionisation energies were on average 0.8 eV too low in r²SCAN and 0.4 eV off in HSE06, and up to 1.7 and 1.1 too low."}, "notes": ["The slab was started in the crystal's magnetic order, and no other was tried at the face.", "The band edges are the crystal's own, and leave out the face's states in the gap.", "The moments are sizes, for each element's outermost atoms, however deep those lie. Each is within a sphere whose radius is about 0.4 of its atom's shortest bond, so a change in that bond at the face changes the value by that alone.", "The cut breaks 8.3 Cr–Se (2.57 Å) bonds per nm², for the two new faces together.", "The slab's atoms weren't shaken in DFT, so any distortion that orders the orbitals at the face may have been missed. In our tests with a U on six faces whose ions have a choice of orbitals, shaking lowered two surface energies, by 12 and 23%.", "The slab is bare and stoichiometric. A learned potential (PET-OMat) chose its cut and starting positions, from which r²SCAN relaxed it, with its middle held. A reconstruction may have been missed.", "The remaining notes are on the crystal's structure and ground state.", "A real form can lie above another if it is made at high pressure or temperature. DFT can also misrank two forms, as r²SCAN puts rutile above anatase, and hcp Co above bcc.", "r²SCAN's large moments can open a gap in a chalcogenide or pnictide of Fe, Co or Ni that is really a metal, as FeSe is, though a real gap may also be over twice as wide.", "r²SCAN can choose the wrong magnetic order, or give one to a crystal that really has none."], "caution": "The crystal's structure or ground state is in some doubt; see the notes after the results.", "values": {"surface_energy_J_per_m2": 0.43, "ionisation_energy_eV": 5.42, "electron_affinity_eV": 4.99, "ionisation_energy_hse06_eV": 5.68, "electron_affinity_hse06_eV": 4.37, "gap_at_face_eV": 0.31, "filled_surface_states_above_valence_top_eV": 0.12, "tensile_surface_stress_averaged_over_directions_N_per_m": 1.0, "outer_atoms_move_out_from_slab_middle_A": {"Se": 0.02}, "moment_within_spheres_of_topmost_atoms_μB": {"Cr": 2.74, "Co": 2.34}, "their_moment_within_spheres_in_the_crystal_μB": {"Cr": 2.81, "Co": 2.34}}, "structure": {"cell": {"a": 13.138, "b": 3.648, "c": 6.287, "beta": 118.1}, "sites": [["Co", "2a", 0, 0, 0], ["Cr", "4i", 0.2563, 0, 0.2748], ["Se", "4i", 0.1212, 0, 0.4528], ["Se", "4i", 0.3663, 0, 0.0283]], "relaxed_in": "r²SCAN", "starting_structure": "a calculated one from the Materials Project", "slab": {"atoms": 42, "thickness_A": 16.5, "surface_cell": {"a": 3.65, "b": 13.23, "gamma": 90.0}}}, "ground_state": {"method": "r²SCAN", "program": "dft", "energy_above_hull_meV_per_atom": 35, "magnetic_order": "antiferromagnetic"}, "notes_on_the_results": {"notes": ["The remaining notes are on the crystal's structure and ground state.", "The crystal lies 35 meV per atom above another structure of this formula, one from our own calculations in space group Fd-3m."]}, "run_times": {"this_property": ["The learned potential PET-OMat, first guess at the structure, which DFT may not use (14 atoms): 9 s on 4 vCPUs (Intel Xeon).", "The learned potential PET-OMat, screening and relaxations of candidate slabs, 3 runs (at most 96 atoms): from 54 s (1 face) to 4.4 min (15 faces) on 16 vCPUs, summing to 6.6 min.", "r²SCAN relaxation in a fixed cell, 8 runs (spin-polarised, cell with vacuum): from 39 s (28 atoms, 14 k-points, 6 steps) to 2.9 min (84 atoms, 8 k-points, 5 steps) on 16 vCPUs (AMD EPYC), summing to 11 min.", "r²SCAN single point, 16 runs (spin-polarised): from 14 s (28 atoms, 10 k-points, cell with vacuum) to 1.9 min (84 atoms, 12 k-points, cell with vacuum) on 16 vCPUs (AMD EPYC), summing to 12 min.", "r²SCAN single point with band energies, 5 runs (spin-polarised): from 12 s (14 atoms, 100 k-points, bands at 1 k-point) to 5.5 min (70 atoms, 15 k-points, bands at 17 k-points, cell with vacuum) on 16 vCPUs (AMD EPYC), summing to 14 min.", "r²SCAN single point with band energies (14 atoms, 36 k-points, bands at 1 k-point, spin-polarised): 17 s on 4 vCPUs (AMD EPYC).", "HSE06 single point with band energies (14 atoms, 36 k-points, bands at 5 k-points, spin-polarised): 85 s on 16 vCPUs (AMD EPYC).", "HSE06 single point, 2 runs (28 atoms, 10 k-points, spin-polarised, cell with vacuum): 76 to 92 min each on 16 vCPUs (AMD EPYC).", "HSE06 single point (42 atoms, 6 k-points, spin-polarised, cell with vacuum): 2.6 h on 32 vCPUs (AMD EPYC).", "HSE06 single point, with its SCF unconverged (28 atoms, 10 k-points, spin-polarised, cell with vacuum): 7.8 min on 16 vCPUs (AMD EPYC).", "HSE06 single point, with its SCF unconverged (42 atoms, 6 k-points, spin-polarised, cell with vacuum): 8.8 min on 32 vCPUs (AMD EPYC).", "HSE06 single point, unfinished (56 atoms, 6 k-points, spin-polarised, cell with vacuum): 5.0 h on 32 vCPUs (AMD EPYC).", "Together these used 308 vCPU-hours.", "These runs were for 4 cuts of its faces together."]}}